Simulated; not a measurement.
{"formula": "SrAlSi", "space_group": "I4_1md", "property": "plasma frequency and Fermi velocity", "method": {"name": "r²SCAN", "program": "The DFT code and BoltzTraP2 26.3.1", "known_error": "In our tests on 28 metals, its plasma frequencies missed the measured ones by 13% in the median and were mostly too high, most of all in the magnets Fe and FeSn, at 1.7 and 2.6 times the measured."}, "notes": ["BoltzTraP2 interpolated the bands from 161 irreducible k-points. The sums over the Fermi surface are at 300 K, without spin–orbit coupling. The plasma frequency is Drude's, unscreened. All electrons are taken to have one mean free path λ, which isn't calculated. Correlations that make electrons heavier are left out."], "values": {"plasma_frequency_eV": 3.79, "rms_fermi_velocity_1e5_m_per_s": 5.69, "resistivity_times_mean_free_path_1e-16_ohm_m2": 20.1, "lowest_plasma_frequency_eV": 3.34, "highest_plasma_frequency_eV": 3.99, "resistivity_times_mean_free_path_along_best_axis_1e-16_ohm_m2": 18.8, "resistivity_times_mean_free_path_along_worst_axis_1e-16_ohm_m2": 23.4}, "structure": {"cell": {"a": 4.432, "c": 14.883}, "sites": [["Sr", "4a", 0, 0, 0], ["Al", "4a", 0, 0, 0.4181], ["Si", "4a", 0, 0, 0.584]], "relaxed_in": "r²SCAN", "starting_structure": "a calculated one from the Alexandria database"}, "ground_state": {"method": "r²SCAN", "program": "dft", "energy_above_hull_meV_per_atom": 44, "magnetic_order": "none"}, "notes_on_the_results": {"notes": ["The plasma frequency is 3.99 eV in the ab plane and 3.34 along c, with a root mean square of 3.79. On their own k-mesh, these sums have 0.41 states per eV and atom at the Fermi level.", "The resistivity times λ is 18.8 × 10⁻¹⁶ Ω m² in the ab plane and 23.4 along c, with a harmonic mean of 20.1.", "The remaining notes are on the crystal's structure and ground state.", "The crystal lies 44 meV per atom above another structure of this formula, one from the Materials Project in space group P-6m2."]}, "run_times": {"this_property": ["r²SCAN single point with band energies, 2 runs (6 atoms, 400 k-points): 21 s (bands at 60 k-points) and 59 s (bands at 161 k-points) on 4 vCPUs (Intel Xeon).", "r²SCAN single point with band energies (6 atoms, 400 k-points, bands at 320 k-points): 11 s on 16 vCPUs (Intel Xeon).", "BoltzTraP2, band interpolation and Boltzmann transport, 2 runs (6 atoms, 3 bands): 3 s (60 irreducible k-points) and 3 s (161 irreducible k-points) on 4 vCPUs (AMD EPYC).", "Together these used 8.7 vCPU-minutes."]}}